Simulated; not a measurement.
{"formula": "Cu3Mo2O9", "space_group": "Pnma", "property": "lattice thermal conductivity", "of": {"temperature_K": 600}, "method": {"name": "the phonons' Boltzmann equation with three-phonon, four-phonon and isotope scattering but none by spins, and wave-like tunnelling between branches, on forces from r²SCAN", "program": "The DFT code, phono3py 4.13 and FourPhonon 1.3, with our own scripts for the force constants", "known_error": "In our tests near 300 K, some in PBEsol, crystals that were too anharmonic for this method or had imaginary modes came out at 0.3 to 4 times the measured value."}, "notes": ["An element's sites are numbered in the order in which the structure lists them.", "Wavevectors q are in the reciprocal axes of the conventional cell.", "The remaining notes are on the crystal's structure and ground state.", "A real form can lie above another if it is made at high pressure or temperature. DFT can also misrank two forms, as r²SCAN puts rutile above anatase, and hcp Co above bcc.", "r²SCAN can choose the wrong magnetic order, or give one to a crystal that really has none."], "caution": "Some of these results are doubtful; see the notes after them.", "values": {"conductivity_W_per_m_K": null}, "structure": {"cell": {"a": 7.776, "b": 6.836, "c": 14.595}, "sites": [["Cu", "4a", 0, 0, 0], ["Cu", "4c", 0.156, 0.25, 0.1344], ["Cu", "4c", 0.3022, 0.25, 0.9327], ["Mo", "4c", 0.1379, 0.25, 0.3813], ["Mo", "4c", 0.2493, 0.25, 0.6583], ["O", "4c", 0.0435, 0.25, 0.607], ["O", "4c", 0.0932, 0.25, 0.0066], ["O", "4c", 0.176, 0.25, 0.2625], ["O", "4c", 0.2232, 0.25, 0.7749], ["O", "4c", 0.4185, 0.25, 0.0975], ["O", "8d", 0.1279, 0.5373, 0.1231], ["O", "8d", 0.2313, 0.0358, 0.431]], "relaxed_in": "r²SCAN", "starting_structure": "a calculated one from the Materials Project"}, "ground_state": {"method": "r²SCAN", "program": "dft", "energy_above_hull_meV_per_atom": 10, "magnetic_order": "antiferromagnetic"}, "notes_on_the_results": {"notes": ["The conductivity isn't settled, since at 600 K the calculated widths of its phonons are on average 22.1% of their frequencies, counting none as over 100%, and we trust this perturbation theory only up to 8%. Without four-phonon scattering, whose calculated rates are unsure once they are so high, the mean width would be 10.9%. The fitted force constants give no imaginary phonon.", "The solution itself came to 0.91 W/(m K), as a mean over directions. That and the figures below may be far off, and count as no values. In our tests, crystals that were too anharmonic mostly came out at 0.4 to 0.9 times their measured conductivities, but CuI at 4 times. The force constants were fitted to the forces in 36 randomly displaced supercells, with Born charges found by perturbation theory with PBEsol+U, on the crystal as relaxed in that, with a U of 7 eV on Cu and 4.38 eV on Mo.", "By direction, the solution came to 0.84 W/(m K) along a, 1.04 along b and 0.87 along c.", "The forces are those of the antiferromagnetic state that was calculated, at 0 K. Its spins then have less symmetry than the crystal, so the fit averages the force constants over their domains, and misses the harmonic forces by 0.2%. Heat that the spins carry is left out, and so is their scattering of phonons. That scattering would lower the lattice's part, above all where the spins are disordered. In our test at 300 K, MnF₂, MnO and MnTe, and NiO and Fe₂O₃ with a U, came out at 0.7 to 1.4 times their measured conductivities, but Cr₂O₃ at 3.4 times.", "The heat capacity is 2.74 MJ/(m³ K). In displacements as large as classical thermal motion's, the cubic forces are 23% of the harmonic ones. The strongest bonds set that figure, which says little of a loosely held atom. Over all the modes, most of which carry little heat, the phonons' widths are on average 22.1% of their frequencies, and would be 10.9% without four-phonon scattering. Four-phonon collisions make 35% of the scattering of those that carry the heat.", "Half of the heat is carried by phonons below 183 cm⁻¹, and nine tenths below 662, in a spectrum that reaches 993 and whose widest gap runs from 536 to 628. Half is carried by free paths of over 0.46 nm, in modes that hold 4.4% of the heat capacity. Half is carried by phonons that are faster than 1.9 km/s, and half by those that live longer than 0.24 ps. These medians follow whichever modes still carry the heat, so more scattering can raise them.", "By frequency, in steps of 100 cm⁻¹ from zero, the shares of the heat are 40, 13, 23, 5, 2, 4, 7 and 2%, with 4% above 800. By branch, counted from the lowest at each wavevector, the first 6 carry 3, 21, 3, 1, 2 and 1%, and the other 162 together 70%.", "These are the 8 modes with the largest shares of the heat on this mesh of 75 wavevectors, each with its number of equivalent wavevectors, its frequency, speed and lifetime, and their joint share: branch 2 at q = (1/5, 0, 0), ×2, 22 cm⁻¹, 2.6 km/s, 13 ps, 12.6%; branch 2 at q = (1/5, 0, 1/3), ×4, 29 cm⁻¹, 2.4 km/s, 5.3 ps, 7.4%; branch 3 at q = (2/5, 0, 0), ×2, 43 cm⁻¹, 2.2 km/s, 2.2 ps, 1.1%; branch 1 at q = (1/5, 0, 1/3), ×4, 26 cm⁻¹, 2.1 km/s, 0.91 ps, 1.0%; branch 1 at q = (0, 0, 1/3), ×2, 15 cm⁻¹, 2.0 km/s, 1.1 ps, 0.6%; branch 69 at q = (1/5, 2/5, 1/3), ×8, 231 cm⁻¹, 3.1 km/s, 0.16 ps, 0.6%; branch 1 at q = (1/5, 0, 0), ×2, 17 cm⁻¹, 1.7 km/s, 1.3 ps, 0.6%; branch 67 at q = (2/5, 2/5, 1/3), ×8, 228 cm⁻¹, 2.7 km/s, 0.19 ps, 0.5%. The modes nearest Γ also stand for the longer waves that the mesh misses, so their shares, and those of the lowest frequencies, depend on the mesh. The four-phonon rates are sampled at random, so the lifetime and share of a mode that is scattered mostly that way can be far off.", "It would be 25% higher without four-phonon scattering, 1% higher with one isotope of each element, and the same by relaxation times, which treat every collision as resisting the flow. Tunnelling between modes gives 81% of it, or 0.74 W/(m K), which is left out of the shares of the heat above. In grains of 100 nm, whose walls scatter every phonon, it is 0.91 W/(m K), or 100% as much. That includes 0.74 W/(m K) of tunnelling, which was calculated again with the walls' scattering added to the modes' widths. Of the heat in those grains, tunnelling aside, half is carried below 198 cm⁻¹ and nine tenths below 662, and the lowest three branches carry 22%. With tunnelling, the conductivity within such a grain is 0.81 W/(m K) along a, 1.04 along b and 0.87 along c. Tunnelling isn't calculated again for the mean values without four-phonon scattering and with one isotope of each element, but is held at 0.74 W/(m K).", "By the fitted force constants, the lowest optical mode at Γ is 27 cm⁻¹, with 74% of its kinetic energy on O (33% on O5 and 32% on O3) and 20% on Mo (14% on Mo1); and the lowest mode of the waves that double the cell, at q = (0, 0, 1/2), is 23 cm⁻¹, moving the atoms mostly along a, with 37% of its kinetic energy on Mo (20% on Mo1 and 17% on Mo2), 34% on Cu (12% on Cu1 and 12% on Cu3) and 29% on O. Under 40 cm⁻¹ the fit can be off by tens of cm⁻¹, and can hide a weak instability. A mode can be low because its atoms are heavy, so these shares needn't show which atom is held most loosely.", "At 600 K its phonons are strongly damped. Heat then also shifts their frequencies, which is left out, and can change the value by a third or more. The widths and the four-phonon share may be too high, and the conductivity too low, since the crystal has stiff bonds, with phonons up to 993 cm⁻¹, and where such bonds swing, as in a molecular ion, this method can overstate four-phonon scattering.", "A separate calculation of its harmonic spectrum, by frozen waves, found no imaginary mode at its own wavevectors.", "The remaining notes are on the crystal's structure and ground state.", "The crystal's relaxation began in space group Pna2_1 with 56 atoms in the primitive cell, and ended within 0.03 Å of the higher symmetry of space group Pnma.", "Another structure of this formula, one from the Materials Project in space group P-1, lies 7 meV per atom below the crystal.", "In its magnetic order, a distortion shifts atoms by up to 0.01 Å, which is averaged out in the structure that is given.", "Without a U, the gap in r²SCAN of a compound with moments on an open d shell can be several times too narrow."]}, "run_times": {"this_property": ["Drawing of randomly displaced supercells: 4 s on 4 vCPUs (AMD EPYC).", "r²SCAN single point, 40 runs (spin-polarised): from 45 s (224 atoms, 1 k-point) to 11 min (280 atoms, 2×2×2 k-mesh) on 16 vCPUs (AMD EPYC), summing to 98 min.", "PBEsol+U single point, 2 runs (56 atoms, 18 k-points, spin-polarised): 38 to 42 s each on 16 vCPUs (AMD EPYC).", "PBEsol+U search for the lowest filling of the orbitals (56 atoms, 4 k-points, spin-polarised, light settings): 3.1 min on 4 vCPUs (AMD EPYC).", "PBEsol+U relaxation, 2 runs (56 atoms, spin-polarised): 1.9 min (48 k-points, 2 steps) and 2.5 min (18 k-points, 10 steps) on 16 vCPUs (AMD EPYC).", "PBEsol+U single point with band energies, 2 runs (56 atoms, 48 k-points, spin-polarised): 2.4 min (bands at 38 k-points) and 2.7 min (bands at 14 k-points) on 16 vCPUs (AMD EPYC).", "PBEsol+U DFPT permittivity and Born charges with their ground state (56 atoms, 24 k-points, further k-points of its own for the field's response, spin-polarised): 11 min on 16 vCPUs (AMD EPYC).", "phono3py and FourPhonon, phonon Boltzmann transport with three-phonon scattering and randomly sampled four-phonon processes, after a fit of force constants to given forces (56 atoms, 75 three-phonon q-points): 13 min on 16 vCPUs (AMD EPYC).", "Together these used 36 vCPU-hours."]}}